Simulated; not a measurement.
{"formula": "Sr3(PO4)2", "space_group": "R-3m", "property": "point defect", "of": {"defect": "O vacancy", "site": ["O", "18h", 0.156, 0.844, 0.5668]}, "method": {"name": "DD-RSH-CAM supercell at one k-point, with the atoms held where r²SCAN left them after a search in PBEsol, and corrected for its size", "program": "VASP 6.6.1, with our DFT code for the band gap and the permittivities, and pydefect 0.10.1 for the correction", "known_error": "Seven anion vacancies' levels were 0.2 eV from measured ones on average."}, "notes": ["Only the nearest neighbours are listed, so longer bonds may be left out.", "In our tests on nine oxides of Zn, Cd or main-group metals, DD-RSH-CAM's gap was always wider than the measured one, by 0.7 eV on average. So this gap may be too wide, and levels may lie nearer one edge or both than is given.", "The remaining notes are on the crystal's structure and ground state.", "The gap in r²SCAN is typically 20 to 30% too narrow, by our tests."], "caution": "Some of these results are doubtful; see the notes after them.", "structure": {"cell": {"a": 5.391, "c": 19.821}, "sites": [["Sr", "3a", 0, 0, 0], ["Sr", "6c", 0, 0, 0.2066], ["P", "6c", 0, 0, 0.4067], ["O", "6c", 0, 0, 0.3294], ["O", "18h", 0.156, 0.844, 0.5668]], "relaxed_in": "r²SCAN", "starting_structure": "a measured one from the Crystallography Open Database"}, "values": {"host_band_gap_eV": 9.58, "stable_charges": [2, 0], "further_charges_may_be_stable": true, "transition_levels": [{"charges": "+2/0", "above_valence_band_eV": 4.84, "below_conduction_band_eV": 4.74}]}, "ground_state": {"method": "r²SCAN", "program": "our DFT code", "energy_above_hull_meV_per_atom": 0, "magnetic_order": "none"}, "notes_on_the_results": {"notes": ["Charges from +2 to −4 were calculated, in a supercell of 78 atoms whose images lie 10.6 Å apart. There, at one mean-value k-point, away from Γ, VASP relaxed 16 defect structures with PBEsol, and then, with r²SCAN, the best at each charge that the defect held. A relaxation stops, often at its first step in the second functional, once it is predicted to gain under 4 meV more in the first or 8 meV in the second, and that gain is counted. One that runs out of steps may have up to 50 meV left. The size correction (after Kumagai and Oba) uses a static permittivity of 8.3 to 19.8 by axis. Of two sites it is on the one that is lowest at a charge of +2, by 0.99 eV in PBEsol. Its other charges were started only there, and on another site its levels may differ.", "VASP then ran DD-RSH-CAM on seven of the defect's structures and on the perfect cell, with the atoms held. Those are the states that were stable in r²SCAN or might become so, and the hybrid hasn't tested any other charge. The valence-band top is the perfect cell's highest level, moved by r²SCAN's step from its k-point to the true top, and the gap of 9.6 eV is DD-RSH-CAM's by our DFT code. DD-RSH-CAM's share of exact exchange falls from 100% at short range to 34% at long range, which is the inverse of the crystal's electronic permittivity, and is half way between at 0.3 Å.", "The study in r²SCAN has these doubts. A charge more negative than −2 would be unusual for this defect, and isn't counted. Whether a charge more negative than 0 is stable isn't known, since that turns on an energy that this method can't give. The hybrid ran only on its structures, so a level beside a charge of −4 isn't settled here either.", "As the Fermi level rises through the gap, the defect's charge seems to go from +2 to 0, then −4. (+2/0) lies 4.84 eV above the valence-band top and 4.74 eV below the conduction-band bottom. It takes more than one electron at once (negative U), and there the charge +1 lies 0.55 eV higher. (0/−4) isn't settled, and came out 8.20 eV above the valence-band top and 1.38 eV below the conduction-band bottom. It takes more than one electron at once (negative U), and there the charge −1 lies 0.46 eV higher, −2 lies 0.54 eV higher and −3 lies 0.79 eV higher.", "Counting from the valence-band top, the study from r²SCAN's energies, in HSE06's gap of 7.4 eV, has (+2/0) at 3.12 eV; (0/−4) at 6.59 eV. That puts (+2/0) 4.32 eV and (0/−4) 0.85 eV below HSE06's conduction-band bottom. Not all of that study's levels are settled.", "At a charge of +2, its nearest P (at first 1.55 Å away) moves about 0.8 Å outwards. At a charge of 0, its nearest P (at first 1.55 Å away) moves about 0.1 Å inwards. At a charge of −4, one O atom nearby moves 1.6 Å away from the site, and then has 1 P at 1.75 Å and 3 Sr at 2.37 to 2.61 Å.", "At a charge of −4, DD-RSH-CAM leaves a force of 1.9 eV/Å, net of any in the perfect cell, on an atom, so that state might gain up to some tenths of an eV by relaxing.", "At a charge of −4 the defect has more electrons than its kind usually holds. The extra electrons may be trapped on the host's atoms beside it, and no run shows whether they would be lower if trapped far away."]}, "run_times": {"this_property": ["Our DFT code, r²SCAN DFPT permittivity and Born charges with their ground state (13 atoms, 108 k-points, further k-points of its own for the field's response): 9 s on 16 vCPUs (AMD EPYC).", "Our DFT code, RPA@r²SCAN dielectric matrix at one q-point with its ground state (13 atoms, 4 k-points, 694 empty bands, 150 eV screening cutoff): 8 s on 16 vCPUs (AMD EPYC).", "Our DFT code, DD-RSH-CAM single point (13 atoms, 36 k-points): 19 s on 16 vCPUs (AMD EPYC).", "Our DFT code, DD-RSH-CAM's screened stand-in single point with band energies (13 atoms, 36 k-points, bands at 3 k-points): 21 s on 16 vCPUs (AMD EPYC).", "Our DFT code, r²SCAN single point (13 atoms, 108 k-points): 6 s on 4 vCPUs (AMD EPYC).", "Our DFT code, HSE06 single point with band energies (13 atoms, 36 k-points, bands at 3 k-points): 30 s on 16 vCPUs (AMD EPYC).", "Our DFT code, r²SCAN single point with band energies (13 atoms, 128 k-points, bands at 4 k-points): 10 s on 4 vCPUs (AMD EPYC).", "Our DFT code, r²SCAN DFPT Γ-point phonons, permittivity and Born charges with their ground state (13 atoms, 108 k-points, further k-points of its own for the field's response): 18 s on 16 vCPUs (AMD EPYC).", "pydefect, finite-size charge corrections, 26 runs: 2 to 4 s each on 4 vCPUs, summing to 63 s.", "Its runs, timed or not, include those on the perfect crystal, and the semilocal search for the defect's structures."]}}